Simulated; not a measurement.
{"formula": "La7Rh2Ge2", "space_group": "Imm2", "property": "orbital make-up of the electronic states", "method": {"name": "r²SCAN, with Löwdin's projections of the states", "program": "our DFT code", "known_error": "In our tests on 61 crystals, our DFT code and VASP agreed within 0.05 eV on a centre and 1 point on a share nine times in ten, but another choice of orbitals often changes a share by 10 to 60% of itself, and typically moves a centre by 0.1 eV, or by 0.3 for an early metal's d and 0.7 for a metal's p."}, "notes": ["Our DFT code projects the states on free atoms' orbitals, made orthogonal by Löwdin's method, and our own script averages over energy, so counts and shares are approximate.", "A shell's centre is the mean energy of the middle 80% of its filled states, over all its element's atoms, and its marks are the means around their 10% and 90% points. Its count includes its share of the bonds, so a formally empty shell has one too.", "Energies are from the Fermi level, and states are counted down to −12 eV, or −17 for La 5d, Ge 4s and Ge 4p. A shell may have gaps between its marks, so its centre is a mean and needn't be a level. Weight in a distant band can pull a mark far out, and the centre too.", "Densities of states are of both spins, and are converged to about 5%, except beside narrow peaks and in dips. Those at the Fermi level are averaged over about 0.1 eV, so beside a steep edge they take in its tail.", "The rest of the states lies in shells that aren't named, such as most elements' outer s, or in no orbital, as between the atoms. Most metals' empty p shells aren't projected on, so their neighbours' counts and shares take in part of that weight.", "The d shell of La is wide enough to take in part of the neighbours' states, so its weight in the filled states and at the Fermi level can be too high.", "The f shell of La is empty in the free atom, so its count is mixed in from other states, and its weight in the filled states and at the Fermi level depends much on the projection."], "caution": "The crystal's structure or ground state is in some doubt; see the notes after the results.", "values": {"filled_shells": {"La 5d": {"electrons_per_atom": 2.1, "centre_eV": -1.79, "lower_mark_eV": -4.1, "upper_mark_eV": -0.3}, "La 4f": {"electrons_per_atom": 0.2, "centre_eV": -1.59, "lower_mark_eV": -3.1, "upper_mark_eV": -0.2}, "Rh 4d": {"electrons_per_atom": 8.3, "centre_eV": -2.69, "lower_mark_eV": -3.2, "upper_mark_eV": -2.0}, "Ge 4s": {"electrons_per_atom": 1.4, "centre_eV": -7.95, "lower_mark_eV": -8.2, "upper_mark_eV": -7.5}, "Ge 4p": {"electrons_per_atom": 3.0, "centre_eV": -1.8, "lower_mark_eV": -2.8, "upper_mark_eV": -0.9}}, "states_at_the_fermi_level_per_eV_per_atom": 0.79, "mean_states_per_eV_per_atom_in_ranges_from_the_fermi_level": {"−1.5 to 0 eV": 0.65, "−0.3 to 0 eV": 0.77, "0 to 0.3 eV": 1.11, "0 to 1.5 eV": 1.23}, "shares_at_the_fermi_level_percent": {"La 5d": 71, "La 4f": 7, "Rh 4d": 6, "Ge 4p": 4, "the rest": 12}, "states_at_the_fermi_level_per_eV_per_atom_of_its_element": {"La 5d": 0.88, "La 4f": 0.085, "Rh 4d": 0.25, "Ge 4s": 0.013, "Ge 4p": 0.17}}, "structure": {"cell": {"a": 4.437, "b": 14.533, "c": 9.855}, "sites": [["La", "2a", 0, 0, 0], ["La", "4d", 0, 0.1087, 0.4113], ["La", "4d", 0, 0.3199, 0.6496], ["La", "4d", 0, 0.3708, 0.2309], ["Rh", "2a", 0, 0, 0.6733], ["Rh", "2b", 0, 0.5, 0.7078], ["Ge", "4d", 0, 0.2295, 0.9428]], "relaxed_in": "r²SCAN", "starting_structure": "a calculated one from the Alexandria database"}, "ground_state": {"method": "r²SCAN", "program": "our DFT code", "energy_above_hull_meV_per_atom": 83, "magnetic_order": "ferromagnetic", "kind_of_order_is_decided_in_this_method": false}, "notes_on_the_results": {"notes": ["Within 1.5 eV of the Fermi level the density of states, per eV and atom and averaged over about 0.1 eV, is highest (1.66) at the upper end of that range. Within 1.5 eV of the Fermi level it is lowest (0.23) at −1.00 eV.", "The remaining notes are on the crystal's structure and ground state.", "The magnetic order is undecided, since a rougher run with opposed spins, which are slight within the atomic spheres, ended near or below parallel spins and wasn't followed up. DFT often gives a metal weak moments that the real one lacks, so this one's may not be real."]}, "run_times": {"this_property": ["Our DFT code, r²SCAN single point with density of states (11 atoms, 9×9×9 k-mesh, 16×16×16 k-mesh for the density of states, spin-polarised): 9.5 min on 16 vCPUs (Intel Xeon)."]}}